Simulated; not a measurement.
{"formula": "HgSe", "space_group": "P4_2/mnm", "property": "orbital make-up of the electronic states", "method": {"name": "r²SCAN+rVV10, with Löwdin's projections of the states", "program": "our DFT code", "known_error": "In our tests on 61 crystals, our DFT code and VASP agreed within 0.05 eV on a centre and 1 point on a share nine times in ten, but another choice of orbitals often changes a share by 10 to 60% of itself, and typically moves a centre by 0.1 eV, or by 0.3 for an early metal's d and 0.7 for a metal's p."}, "notes": ["Our DFT code projects the states on free atoms' orbitals, made orthogonal by Löwdin's method, and our own script averages over energy, so counts and shares are approximate.", "A shell's centre is the mean energy of the middle 80% of its filled states, over all its element's atoms, and its marks are the means around their 10% and 90% points. Its count includes its share of the bonds, so a formally empty shell has one too.", "Energies are from the Fermi level, and states are counted down to −17 eV. A shell may have gaps between its marks, so its centre is a mean and needn't be a level. Weight in a distant band can pull a mark far out, and the centre too.", "Densities of states are of both spins, and are converged to about 5%, except beside narrow peaks and in dips. Those at the Fermi level are averaged over about 0.1 eV, so beside a steep edge they take in its tail.", "The rest of the states lies in shells that aren't named, such as most elements' outer s, or in no orbital, as between the atoms. Most metals' empty p shells aren't projected on, so their neighbours' counts and shares take in part of that weight.", "These states are calculated without spin–orbit coupling, which would split Hg 5d and Se 4p."], "caution": "The crystal's structure or ground state is in some doubt; see the notes after the results.", "values": {"filled_shells": {"Hg 5d": {"electrons_per_atom": 10.0, "centre_eV": -6.64, "lower_mark_eV": -7.1, "upper_mark_eV": -5.4}, "Se 4p": {"electrons_per_atom": 4.9, "centre_eV": -2.53, "lower_mark_eV": -6.4, "upper_mark_eV": -0.8}}, "states_at_the_fermi_level_per_eV_per_atom": 0.006, "mean_states_per_eV_per_atom_in_ranges_from_the_fermi_level": {"−1.5 to 0 eV": 0.66, "−0.3 to 0 eV": 0.1, "0 to 0.3 eV": 0.002, "0 to 1.5 eV": 0.03}, "shares_at_the_fermi_level_percent": {"Se 4p": 84, "Hg 5d": 13, "the rest": 3}, "states_at_the_fermi_level_per_eV_per_atom_of_its_element": {"Hg 5d": 0.001, "Se 4p": 0.009}}, "structure": {"cell": {"a": 7.472, "c": 4.374}, "sites": [["Hg", "4f", 0.1845, 0.1845, 0], ["Se", "4g", 0.1796, 0.8204, 0]], "relaxed_in": "r²SCAN+rVV10", "starting_structure": "a calculated one from the Alexandria database"}, "ground_state": {"method": "r²SCAN+rVV10", "program": "our DFT code", "energy_above_hull_meV_per_atom": 71, "magnetic_order": "none"}, "notes_on_the_results": {"notes": ["Within 1.5 eV of the Fermi level the density of states, per eV and atom and averaged over about 0.1 eV, is highest (1.17) at −1.35 eV. It stays above half of that from −2.08 to −0.68 eV, which reaches beyond those 1.5 eV. Within 1.5 eV of the Fermi level it is lowest (0.001) at +0.10 eV.", "The remaining notes are on the crystal's structure and ground state.", "The crystal lies 71 meV per atom above another structure of this formula, one from the Materials Project in space group P3_221.", "Another structure of this formula, a measured one (COD 9000047) in space group F-43m, lies 46 meV per atom below the crystal.", "The ground state's bands, in r²SCAN+rVV10, touch or overlap only slightly, and that functional can close a real gap."]}, "run_times": {"this_property": ["Our DFT code, r²SCAN+rVV10 single point with density of states (8 atoms, 112 k-points, 1,215-point k-mesh for the density of states): 24 s on 16 vCPUs (Intel Xeon)."]}}